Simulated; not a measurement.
{"formula": "K3Bi2InS6", "space_group": "C2/m", "property": "spin–orbit splittings at the band edges", "method": {"name": "r²SCAN with spin–orbit coupling", "program": "dft", "known_error": "In our tests on 11 semiconductors with no atom heavier than tellurium, r²SCAN's split-off energies were typically 5% under the measured ones (in Carrier and Wei, arXiv:cond-mat/0403409), while its gaps are usually too narrow, and its spin splittings have had only one test against measurement (Sakano et al., arXiv:1205.3005)."}, "notes": ["The bands, and so the gap, were made self-consistent with spin–orbit coupling, with no atom moved.", "The crystal has an inversion, which with time reversal keeps every level twofold, so no band's spins are split.", "Coordinates of k are in the reciprocal axes of the conventional cell.", "The remaining notes are on the crystal's structure and ground state.", "Without spin–orbit coupling, the gap in r²SCAN+rVV10 of a compound of Pb, Bi or Po can be far wider than the real one, as it is in PbTe and Bi₂Te₃.", "With spin–orbit coupling a gap in r²SCAN+rVV10 is usually too narrow, so it needn't be nearer the real one than the gap without."], "values": {"r²SCAN_gap_without_the_coupling_eV": 2.14, "r²SCAN_gap_with_the_coupling_eV": 1.61, "valence_top_at": "near k = (0.42, 0.42, −0.17)", "conduction_bottom_at": "zone-boundary point k = (0, 0, 0.5)", "valence_spin_splitting_meV": 0, "valence_spin_splitting_coefficient_α_eV_Å": 0, "conduction_spin_splitting_meV": 0, "conduction_spin_splitting_coefficient_α_eV_Å": 0}, "structure": {"cell": {"a": 7.001, "b": 12.124, "c": 7.665, "beta": 107.79}, "sites": [["K", "2a", 0, 0, 0], ["K", "4g", 0, 0.3285, 0], ["Bi", "4h", 0, 0.166, 0.5], ["In", "2d", 0, 0.5, 0.5], ["S", "4i", 0.2537, 0, 0.7084], ["S", "8j", 0.227, 0.3419, 0.7069]], "relaxed_in": "r²SCAN+rVV10", "starting_structure": "a calculated one from the Alexandria database"}, "ground_state": {"method": "r²SCAN+rVV10", "program": "dft", "energy_above_hull_meV_per_atom": 12, "magnetic_order": "none"}, "notes_on_the_results": {"notes": ["Without the coupling, neither edge is a threefold level that lies clear of the other bands, so no split-off energy is given."]}, "run_times": {"this_property": ["r²SCAN single point, 2 runs (12 atoms): 6 s (32 k-points) and 19 s (135 k-points) on 4 vCPUs (Intel Xeon).", "r²SCAN single point with band energies (12 atoms, 32 k-points, bands at 77 k-points): 4 s on 16 vCPUs (AMD EPYC).", "r²SCAN single point with band energies (12 atoms, 32 k-points, bands at 46 k-points): 16 s on 4 vCPUs (Intel Xeon).", "r²SCAN+SOC single point with band energies (12 atoms, 32 k-points, with a search for the band edges over many further k-points): 8 s on 16 vCPUs (AMD EPYC).", "Together these used 5.9 vCPU-minutes."]}}